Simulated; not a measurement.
{"material": "amorphous SiO₂/largely crystalline HfO₂ with an oxide layer of 50% Ta and 50% Tl", "family": "dipole layers between amorphous silica and largely crystalline hafnia", "design": {"dopant": "Tl", "codopant": "Ta", "share": 50}, "added_cations_1e14_per_cm2": {"Ta": 3.63, "Tl": 3.63}, "method": "Learned potentials made this structure. NEP89 quenched the two films, and PET-MAD relaxed them, and then, with every mass set to 25 u, melted the middle of the stack at 5000 K, held it at 3200 K for 4.5 ps, cooled it to 1400 K in 9 ps and then to 100 K, and relaxed it. r²SCAN at 500 eV (PAW, Γ point, dipole correction) then relaxed it for up to 12 steps, towards 0.12 eV/Å. Atoms tagged 0 stayed where the potentials put them, and those tagged 2 moved as one body. The undoped stacks' and crystalline oxides' values were calculated beforehand in the DFT code, with the same PAW files. A threshold shift is the vacuum step of a blank, which is the same stack with a layer of HfO₂, less this stack's.", "check_against_measurements": "This method missed its check: for six elements, differences between mean shifts were 0.32 V off, where 0.25 was allowed and predicting no change gives 0.44. That supports a large change's direction, and not its size. The other quantities are unchecked. No measured shift was compared for Tl.", "limits": "There is no silicon channel, gate metal or fixed charge, and the layer was put at the interface by hand. The potentials have no explicit long-range electrostatics. PET-MAD's energies favour large dipoles more than r²SCAN's do, so it probably exaggerates differences between layers. The slab's free faces can set its gap. The melt's height is fixed by an assumed volume for each oxide, which the added thickness mostly repeats.", "note": "This is one small glass. Its step scatters from glass to glass by 0.6 to 1.2 V, depending on the layer, so only the mean of many is a prediction. A state's shares are as the DFT code divides it among the atoms, and another division would give other shares.", "zero_of_the_shifts": "The blank only adds HfO₂ to HfO₂, which should shift nothing, yet its vacuum step lies 0.26 ± 0.05 V from that of the stack with no layer, for an unknown cause. So the zero of these shifts is unsure by about that much, and those from the blank were mostly more negative than the measured ones.", "threshold_shift_of_all_cells_V": {"mean": -0.627, "standard_error": 0.073, "cells": 128, "mean_from_the_stack_with_no_layer": -0.362}, "r2SCAN": {"vacuum_step_hafnia_less_silica_eV": -2.311, "slab_gap_eV": 2.691, "highest_filled_state_shares": {"Si": 0.03, "O": 0.6, "Hf": 0.0, "Ta": 0.01, "Tl": 0.36}, "lowest_empty_state_shares": {"Si": 0.0, "O": 0.38, "Hf": 0.17, "Ta": 0.44, "Tl": 0.01}, "threshold_shift_V": 0.803, "largest_force_left_eV_per_angstrom": 0.065, "dopants": {"Ta": {"effective_coordination_number": 4.64, "oxygen_bond_angstrom": 1.919, "share_of_its_oxygens_on_Si": 0.06, "share_of_its_oxygens_on_Hf": 0.83}, "Tl": {"effective_coordination_number": 3.78, "oxygen_bond_angstrom": 2.653, "share_of_its_oxygens_on_Si": 0.64, "share_of_its_oxygens_on_Hf": 0.43}}, "Si_O_Si_bridges": 45, "oxygens_on_one_Si": 6, "O_O_bonds": 0}, "structure_from_the_learned_potentials": {"cell_angstrom": [10.5, 10.5, 30.0], "elements": "Si O O O O O O Si O Si O O Si O Si Si O O O O O O O Si O Si Si Si O Si O O Si O Si O O O Si Si O O O O O O Si Si O O O O O O Si Si O O O O O Si Si O O O O Si O Si O Si O Hf Hf O Hf Hf Hf O O Hf Hf O O Hf Hf O Hf O O O O O O O Hf O Hf Hf O O O Hf O O O O O O Hf O O Hf O O O Hf O O O Hf O O O Hf O Hf O O O O O O O Hf Hf O Hf Hf O O O O O O Ta Tl O Ta O Tl O Ta O Ta O Tl O O Tl O O O", "tags": "00010101010100010110011010101001110000010110100111100011001011001011111012222121222122121121212221111221221122111111122222211221112121211221211111111111111111111111", "positions_angstrom": [[4.192, 7.309, 6.552], [10.113, 2.678, 7.228], [5.676, 0.878, 5.43], [5.182, 4.652, 12.33], [7.445, 2.252, 6.935], [4.966, 0.273, 11.964], [2.158, 2.069, 6.706], [4.653, 9.209, 11.83], [2.629, 6.923, 6.324], [1.83, 2.663, 12.772], [1.363, 6.406, 8.652], [10.337, 7.767, 10.231], [7.486, 5.762, 8.886], [6.693, 7.176, 8.773], [5.198, 10.013, 6.249], [8.549, 0.287, 10.062], [8.448, 8.192, 6.685], [7.387, 5.165, 10.388], [3.043, 9.067, 11.77], [10.499, 6.681, 6.284], [5.989, 3.708, 5.562], [3.639, 3.308, 10.416], [0.045, 5.088, 10.529], [3.377, 1.341, 7.502], [6.891, 6.412, 12.524], [1.363, 6.176, 7.024], [9.982, 8.779, 11.439], [5.959, 2.256, 6.312], [5.117, 8.611, 13.286], [1.162, 3.162, 7.388], [6.44, 9.789, 7.27], [9.122, 3.328, 12.146], [0.812, 6.464, 10.167], [9.853, 10.299, 10.908], [8.837, 1.728, 7.532], [5.156, 6.067, 6.192], [8.263, 9.516, 9.088], [6.666, 4.734, 7.932], [5.213, 7.354, 9.39], [10.156, 4.507, 12.016], [4.788, 8.552, 5.645], [5.837, 2.521, 11.368], [1.929, 6.744, 11.347], [4.737, 2.256, 7.412], [7.39, 0.427, 11.136], [1.644, 3.34, 8.943], [6.424, 5.077, 6.338], [6.325, 1.168, 12.076], [6.829, 1.413, 13.562], [3.456, 2.832, 12.961], [1.096, 4.108, 12.738], [8.926, 6.031, 8.202], [8.643, 1.626, 9.14], [3.774, 10.405, 6.918], [4.485, 3.288, 11.788], [6.138, 5.554, 11.384], [4.245, 7.67, 8.149], [7.83, 5.786, 5.837], [5.254, 8.599, 10.453], [1.404, 4.589, 6.701], [8.619, 8.258, 12.168], [8.372, 6.886, 13.037], [8.938, 6.659, 6.692], [8.978, 0.225, 6.92], [1.264, 1.841, 14.043], [2.813, 1.052, 8.999], [2.635, 10.361, 15.318], [2.415, 2.346, 9.952], [1.634, 1.922, 11.311], [2.063, 7.962, 12.438], [4.978, 6.092, 10.359], [8.029, 9.513, 7.478], [6.18, 7.023, 18.592], [9.564, 1.374, 24.144], [4.316, 9.207, 23.043], [0.818, 7.768, 24.567], [6.065, 1.372, 24.144], [0.925, 2.831, 19.108], [9.564, 6.623, 24.143], [4.328, 9.864, 20.923], [2.566, 8.09, 22.75], [7.814, 9.21, 23.046], [2.566, 6.62, 24.14], [4.345, 4.167, 20.798], [0.812, 5.327, 24.509], [0.815, 3.956, 23.041], [9.576, 5.542, 20.368], [7.81, 5.33, 24.516], [2.516, 0.188, 20.402], [0.76, 9.403, 20.939], [7.816, 2.522, 24.57], [9.634, 9.52, 18.978], [6.066, 2.842, 22.755], [9.565, 7.001, 18.76], [7.817, 7.771, 24.57], [4.315, 7.768, 24.569], [7.814, 3.96, 23.044], [0.755, 1.451, 20.585], [7.848, 8.154, 19.007], [6.126, 0.206, 20.491], [7.747, 9.374, 20.768], [2.566, 2.84, 22.749], [4.313, 2.519, 24.569], [3.912, 8.919, 14.888], [7.81, 0.08, 24.519], [9.553, 0.121, 22.559], [2.966, 1.876, 19.475], [4.301, 6.61, 20.18], [0.818, 2.518, 24.568], [2.561, 0.116, 22.558], [2.486, 5.535, 20.415], [7.816, 6.677, 20.544], [4.186, 7.765, 16.473], [4.301, 3.293, 18.774], [5.758, 1.808, 19.359], [8.234, 7.063, 14.619], [7.899, 1.451, 20.662], [0.816, 9.206, 23.042], [9.564, 8.094, 22.755], [6.061, 0.119, 22.559], [0.812, 0.077, 24.511], [4.315, 3.957, 23.042], [2.562, 5.366, 22.557], [1.367, 2.119, 17.153], [6.316, 4.207, 18.868], [6.066, 6.62, 24.143], [6.059, 5.369, 22.557], [6.114, 5.561, 20.38], [9.56, 1.51, 18.663], [0.808, 6.723, 20.647], [4.316, 0.077, 24.514], [9.582, 4.027, 18.951], [6.066, 8.093, 22.755], [2.35, 6.886, 18.623], [9.553, 5.37, 22.558], [7.828, 2.881, 19.243], [9.603, 0.335, 20.508], [9.565, 2.844, 22.755], [2.566, 1.371, 24.141], [0.829, 8.194, 19.217], [4.315, 5.326, 24.513], [8.052, 9.166, 17.121], [7.845, 4.157, 20.898], [0.804, 4.183, 20.884], [4.56, 2.096, 17.128], [2.376, 4.228, 18.881], [5.752, 0.678, 17.303], [7.703, 9.766, 14.343], [9.653, 1.164, 15.652], [1.155, 0.955, 15.735], [7.47, 1.453, 17.266], [10.467, 6.768, 15.57], [5.391, 10.159, 15.825], [4.245, 6.871, 18.109], [9.624, 5.876, 12.798], [9.193, 0.144, 17.225], [0.614, 8.694, 12.594], [6.092, 5.666, 15.072], [4.335, 5.151, 17.607], [2.578, 7.665, 13.938], [8.227, 3.158, 14.284], [2.267, 9.537, 18.865], [0.393, 9.885, 16.739], [6.032, 9.799, 18.676]]}, "structure_after_r2SCAN": {"cell_angstrom": [10.5, 10.5, 30.0], "elements": "Si O O O O O O Si O Si O O Si O Si Si O O O O O O O Si O Si Si Si O Si O O Si O Si O O O Si Si O O O O O O Si Si O O O O O O Si Si O O O O O Si Si O O O O Si O Si O Si O Hf Hf O Hf Hf Hf O O Hf Hf O O Hf Hf O Hf O O O O O O O Hf O Hf Hf O O O Hf O O O O O O Hf O O Hf O O O Hf O O O Hf O O O Hf O Hf O O O O O O O Hf Hf O Hf Hf O O O O O O Ta Tl O Ta O Tl O Ta O Ta O Tl O O Tl O O O", "tags": "00010101010100010110011010101001110000010110100111100011001011001011111012222121222122121121212221111221221122111111122222211221112121211221211111111111111111111111", "positions_angstrom": [[4.192, 7.309, 6.552], [10.113, 2.678, 7.228], [5.676, 0.878, 5.43], [5.152, 4.635, 12.324], [7.445, 2.252, 6.935], [4.93, 0.23, 11.967], [2.158, 2.069, 6.706], [4.623, 9.169, 11.806], [2.629, 6.923, 6.324], [1.821, 2.577, 12.755], [1.363, 6.406, 8.652], [10.299, 7.7, 10.229], [7.486, 5.762, 8.886], [6.693, 7.176, 8.773], [5.198, 10.013, 6.249], [8.537, 0.284, 10.065], [8.448, 8.192, 6.685], [7.374, 5.165, 10.39], [3.02, 8.981, 11.74], [10.499, 6.681, 6.284], [5.989, 3.708, 5.562], [3.626, 3.301, 10.424], [0.028, 5.001, 10.49], [3.377, 1.341, 7.502], [6.892, 6.34, 12.556], [1.363, 6.176, 7.024], [9.963, 8.725, 11.427], [5.959, 2.256, 6.312], [5.096, 8.497, 13.227], [1.162, 3.162, 7.388], [6.44, 9.789, 7.27], [9.106, 3.212, 12.078], [0.774, 6.396, 10.145], [9.824, 10.256, 10.929], [8.837, 1.728, 7.532], [5.156, 6.067, 6.192], [8.263, 9.516, 9.088], [6.666, 4.734, 7.932], [5.213, 7.354, 9.39], [10.135, 4.396, 11.962], [4.788, 8.552, 5.645], [5.81, 2.491, 11.388], [1.899, 6.651, 11.312], [4.737, 2.256, 7.412], [7.365, 0.41, 11.13], [1.644, 3.34, 8.943], [6.424, 5.077, 6.338], [6.287, 1.128, 12.075], [6.788, 1.348, 13.566], [3.436, 2.791, 12.962], [1.048, 4.003, 12.748], [8.926, 6.031, 8.202], [8.643, 1.626, 9.14], [3.774, 10.405, 6.918], [4.465, 3.266, 11.796], [6.122, 5.534, 11.388], [4.245, 7.67, 8.149], [7.83, 5.786, 5.837], [5.254, 8.613, 10.426], [1.404, 4.589, 6.701], [8.614, 8.173, 12.161], [8.389, 6.795, 13.024], [8.938, 6.659, 6.692], [8.978, 0.225, 6.92], [1.287, 1.677, 13.992], [2.813, 1.052, 8.999], [2.709, 10.088, 15.209], [2.412, 2.338, 9.941], [1.629, 1.874, 11.284], [2.046, 7.864, 12.387], [4.969, 6.107, 10.38], [8.029, 9.513, 7.478], [6.258, 6.486, 18.494], [9.627, 0.814, 24.046], [4.379, 8.647, 22.945], [0.88, 7.208, 24.47], [6.128, 0.812, 24.047], [1.003, 2.3, 19.058], [9.627, 6.063, 24.045], [4.383, 9.311, 20.829], [2.629, 7.53, 22.653], [7.876, 8.65, 22.948], [2.628, 6.06, 24.042], [4.404, 3.637, 20.706], [0.874, 4.767, 24.412], [0.878, 3.396, 22.944], [9.63, 5.002, 20.278], [7.873, 4.77, 24.419], [2.575, -0.358, 20.298], [0.83, 8.842, 20.852], [7.879, 1.962, 24.472], [9.728, 8.978, 18.868], [6.128, 2.282, 22.657], [9.63, 6.458, 18.678], [7.879, 7.211, 24.473], [4.377, 7.208, 24.471], [7.876, 3.4, 22.947], [0.822, 0.896, 20.524], [7.915, 7.627, 18.897], [6.185, -0.344, 20.4], [7.824, 8.824, 20.671], [2.628, 2.28, 22.652], [4.376, 1.959, 24.471], [3.937, 8.597, 14.862], [7.873, -0.48, 24.421], [9.616, -0.439, 22.462], [3.002, 1.343, 19.379], [4.384, 6.088, 20.097], [0.88, 1.958, 24.47], [2.623, -0.444, 22.46], [2.572, 5.008, 20.324], [7.878, 6.136, 20.445], [4.195, 7.333, 16.409], [4.343, 2.779, 18.663], [5.752, 1.254, 19.298], [8.328, 6.938, 14.612], [7.962, 0.894, 20.519], [0.878, 8.646, 22.944], [9.626, 7.534, 22.657], [6.123, -0.441, 22.461], [0.874, -0.483, 24.414], [4.378, 3.397, 22.944], [2.624, 4.806, 22.46], [1.425, 1.722, 17.068], [6.375, 3.652, 18.77], [6.128, 6.06, 24.046], [6.122, 4.809, 22.459], [6.182, 5.016, 20.272], [9.677, 0.965, 18.58], [0.865, 6.167, 20.578], [4.378, -0.483, 24.416], [9.637, 3.486, 18.879], [6.129, 7.533, 22.658], [2.431, 6.356, 18.582], [9.615, 4.81, 22.46], [7.907, 2.344, 19.121], [9.674, -0.22, 20.403], [9.627, 2.284, 22.657], [2.628, 0.811, 24.044], [0.886, 7.632, 19.148], [4.377, 4.766, 24.415], [8.124, 8.706, 17.047], [7.899, 3.609, 20.807], [0.874, 3.631, 20.795], [4.624, 1.611, 17.042], [2.443, 3.71, 18.797], [5.833, 0.214, 17.287], [7.681, 9.664, 14.235], [9.7, 0.776, 15.573], [1.192, 0.647, 15.6], [7.544, 1.004, 17.254], [10.624, 6.421, 15.352], [5.468, 9.713, 15.806], [4.315, 6.38, 18.013], [9.614, 5.767, 12.745], [9.303, -0.347, 17.112], [0.609, 8.617, 12.573], [6.263, 5.433, 15.081], [4.395, 4.663, 17.512], [2.558, 7.462, 13.864], [8.35, 2.956, 14.263], [2.295, 9.009, 18.758], [0.483, 9.477, 16.572], [6.1, 9.257, 18.603]]}, "run_times": ["melt and quench of 2 cells with the learned potential PET-MAD, 64 runs (164 atoms): 2,117 to 5,622 s each on 4 vCPUs (AMD EPYC, Intel Xeon).", "r²SCAN relaxation, 128 runs (164 atoms): 115 to 777 s each on 16 vCPUs (AMD EPYC, Intel Xeon).", "HSE06 single point, 4 runs (164 atoms): 643 to 810 s each on 16 vCPUs (AMD EPYC)."]}